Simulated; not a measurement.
{"formula": "TiTa2Ge2", "space_group": "P4/mbm", "property": "orbital make-up of the electronic states", "method": {"name": "r²SCAN, with Löwdin's projections of the states", "program": "our DFT code", "known_error": "In our tests on 61 crystals, our DFT code and VASP agreed within 0.05 eV on a centre and 1 point on a share nine times in ten, but another choice of orbitals often changes a share by 10 to 60% of itself, and typically moves a centre by 0.1 eV, or by 0.3 for an early metal's d and 0.7 for a metal's p."}, "notes": ["Our DFT code projects the states on free atoms' orbitals, made orthogonal by Löwdin's method, and our own script averages over energy, so counts and shares are approximate.", "A shell's centre is the mean energy of the middle 80% of its filled states, over all its element's atoms, and its marks are the means around their 10% and 90% points. Its count includes its share of the bonds, so a formally empty shell has one too.", "Energies are from the Fermi level, and states are counted down to −17 eV. A shell may have gaps between its marks, so its centre is a mean and needn't be a level. Weight in a distant band can pull a mark far out, and the centre too.", "Densities of states are of both spins, and are converged to about 5%, except beside narrow peaks and in dips. Those at the Fermi level are averaged over about 0.1 eV, so beside a steep edge they take in its tail.", "The rest of the states lies in shells that aren't named, such as most elements' outer s, or in no orbital, as between the atoms. Most metals' empty p shells aren't projected on, so their neighbours' counts and shares take in part of that weight.", "These states are calculated without spin–orbit coupling, which would split Ta 5d."], "values": {"filled_shells": {"Ti 3d": {"electrons_per_atom": 2.9, "centre_eV": -1.92, "lower_mark_eV": -5.0, "upper_mark_eV": -0.6}, "Ta 5d": {"electrons_per_atom": 4.2, "centre_eV": -2.83, "lower_mark_eV": -6.9, "upper_mark_eV": -0.9}, "Ge 4s": {"electrons_per_atom": 1.2, "centre_eV": -10.26, "lower_mark_eV": -12.2, "upper_mark_eV": -6.6}, "Ge 4p": {"electrons_per_atom": 3.0, "centre_eV": -4.38, "lower_mark_eV": -7.6, "upper_mark_eV": -2.2}}, "states_at_the_fermi_level_per_eV_per_atom": 0.26, "mean_states_per_eV_per_atom_in_ranges_from_the_fermi_level": {"−1.5 to 0 eV": 0.53, "−0.3 to 0 eV": 0.23, "0 to 0.3 eV": 0.41, "0 to 1.5 eV": 0.65}, "shares_at_the_fermi_level_percent": {"Ta 5d": 46, "Ti 3d": 42, "Ge 4p": 6, "Ge 4s": 1, "the rest": 5}, "states_at_the_fermi_level_per_eV_per_atom_of_its_element": {"Ti 3d": 0.56, "Ta 5d": 0.3, "Ge 4s": 0.004, "Ge 4p": 0.042}}, "structure": {"cell": {"a": 6.743, "c": 3.568}, "sites": [["Ti", "2a", 0, 0, 0], ["Ta", "4h", 0.1684, 0.6684, 0.5], ["Ge", "4g", 0.3663, 0.8663, 0]], "relaxed_in": "r²SCAN", "starting_structure": "a calculated one from the Alexandria database"}, "ground_state": {"method": "r²SCAN", "program": "our DFT code", "energy_above_hull_meV_per_atom": 65, "magnetic_order": "none"}, "notes_on_the_results": {"notes": ["Within 1.5 eV of the Fermi level the density of states, per eV and atom and averaged over about 0.1 eV, is highest (1.11) at −1.20 eV. It stays above half of that from −1.48 to −0.88 eV. Within 1.5 eV of the Fermi level it is lowest (0.22) at −0.20 eV."]}, "run_times": {"this_property": ["Our DFT code, r²SCAN single point with density of states (10 atoms, 360 k-points, 1,800-point k-mesh for the density of states): 23 s on 16 vCPUs (Intel Xeon)."]}}